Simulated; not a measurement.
{"formula": "Cu2Sb2S5", "space_group": "C2/m", "property": "one free layer's structure and bands, and the energy to peel it off the crystal", "method": {"name": "r²SCAN+rVV10", "program": "dft", "known_error": "In our tests its exfoliation energies lay within the wide scatter of measurements for three crystals and 35% under the one measurement for a fourth, and of gapless layers only graphene has been compared, whose work function it put 0.3 eV too low."}, "notes": ["The layer's values leave out spin–orbit coupling.", "The layer was relaxed with about 14 Å of vacuum between its images, keeping its symmetry, and wasn't tested for distortions or unstable vibrations. Its cell is converged to about 0.3% by its stress, with any steps made between relaxations in fixed cells.", "The space group and the ground state are the bulk crystal's, as are the sizes of the errors in the later notes, though their warnings about the method hold for the layer too."], "caution": "Some of these results are doubtful; see the notes after them.", "values": {"exfoliation_energy_meV_per_Å2": 20.4, "exfoliation_energy_meV_per_atom": 53, "layer_band_gap_eV": 0.0, "layer_states_at_fermi_level_per_eV_per_atom": 0.54, "layer_work_function_eV": 5.98, "layer_magnetic_order": "none", "layer_thickness_between_outermost_nuclei_Å": 5.67, "layer_strain_when_freed_percent": {"least": -0.6, "greatest": -0.2}, "layer_spacing_in_the_crystal_Å": 8.31, "shortest_contact_between_layers_Å": 3.39}, "structure": {"free_layer": {"layer_group_in_its_standard_setting": "p2/m11", "cell": {"a": 3.787, "b": 6.14, "gamma": 90.0}, "columns": ["element", "x", "y", "height_Å"], "atoms": [["Cu", 0.0, 0.1552, -2.117], ["Cu", 0.0, 0.8448, 2.117], ["Sb", 0.5, 0.6988, -1.25], ["Sb", 0.5, 0.3012, 1.25], ["S", 0.5, 0.0037, -2.837], ["S", 0.0, 0.5146, -2.542], ["S", 0.0, 0.0, 0.0], ["S", 0.0, 0.4854, 2.542], ["S", 0.5, 0.9963, 2.837]], "relaxed_in": "r²SCAN+rVV10"}, "bulk_crystal": {"cell": {"a": 16.804, "b": 3.809, "c": 6.151, "beta": 98.48}, "sites": [["Cu", "4i", 0.128, 0, 0.8935], ["Sb", "4i", 0.4271, 0, 0.6702], ["S", "2a", 0, 0, 0], ["S", "4i", 0.1512, 0, 0.5417], ["S", "4i", 0.3315, 0, 0.9372]], "relaxed_in": "r²SCAN+rVV10", "starting_structure": "a calculated one from the Alexandria database"}}, "ground_state": {"method": "r²SCAN+rVV10", "program": "dft", "energy_above_hull_meV_per_atom": 103, "magnetic_order": "none"}, "notes_on_the_results": {"notes": ["The shortest contact between the crystal's layers is Cu–S, which may be partly a chemical bond, unlike those in the van der Waals crystals of our tests."]}, "run_times": {"this_property": ["r²SCAN+rVV10 single point, 14 runs (9 atoms): from 6 s (135 k-points, cell with vacuum) to 42 s (1,080 k-points) on 16 vCPUs, summing to 6.2 min.", "r²SCAN+rVV10 relaxation in a fixed cell, 4 runs (9 atoms, 135 k-points, cell with vacuum): from 11 s to 13 s (both of those: 5 steps) on 16 vCPUs (Intel Xeon), summing to 50 s.", "r²SCAN+rVV10 single point with band energies (9 atoms, 135 k-points, bands at 182 k-points, cell with vacuum): 20 s on 16 vCPUs (Intel Xeon).", "Together these used 2.0 vCPU-hours."]}}